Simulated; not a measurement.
{"formula": "La6AuSi2", "space_group": "Immm", "property": "magnetic ground state among collinear orders", "method": {"name": "r²SCAN", "program": "dft", "known_error": "On metals with no moment on V to Ni or in an f shell in our tests, it told rightly whether a magnet has a net moment or is an antiferromagnet in 4 of 7, gave moments to 7 of 18 that have no magnetic order, and made weak magnets' moments several times too large. Its competing phases and elements may have used any of our builds. Put on one zero, their energies agreed within 0.13 meV per atom in nine of ten, but about one magnetic run in fifty ended in another state."}, "notes": ["The moments are spins alone, and a site's is that within a sphere whose radius is about 0.4 of its atom's shortest bond.", "A label such as La1 counts that element's sites, in the structure's order.", "The values with spin–orbit coupling rest on a further run, with no atom moved and the spins started along c. All the others leave it out."], "caution": "Some of these results are doubtful; see the notes after them.", "structure": {"cell": {"a": 10.158, "b": 10.264, "c": 10.428}, "sites": [["La", "8l", 0, 0.1963, 0.2536], ["La", "8m", 0.2934, 0, 0.3273], ["La", "8n", 0.262, 0.1714, 0], ["Au", "2a", 0, 0, 0], ["Au", "2c", 0.5, 0.5, 0], ["Si", "4g", 0, 0.37, 0], ["Si", "4j", 0.5, 0, 0.1141]], "relaxed_in": "r²SCAN", "starting_structure": "a calculated one from the Alexandria database"}, "values": {"magnetic_order": "ferromagnetic", "kind_of_order_is_decided_in_this_method": true, "net_moment_μB_per_formula_unit": 0.39, "magnetisation_T": 0.017, "site_moments_μB": {"La1": 0.05, "Au2": 0.05}, "spin_polarisation_at_fermi_level_percent": -7, "with_spin_orbit": {"net_spin_moment_μB_per_formula_unit": 0.49}, "without_it_on_the_same_k_points": {"net_spin_moment_μB_per_formula_unit": 0.54}, "list_of_orders": [{"order": "parallel spins", "energy_meV_per_magnetic_atom": 0}, {"order": "no moments", "energy_meV_per_magnetic_atom": 4.1}]}, "ground_state": {"method": "r²SCAN", "program": "dft", "energy_above_hull_meV_per_atom": 52}, "notes_on_the_results": {"notes": ["By their coarse meshes of k-points, the list's energies can be several meV off.", "The polarisation is averaged over about 0.1 eV, and is negative since it favours the minority spin.", "DFT often gives a metal weak moments that the real one lacks, so this one's may not be real.", "This is the lowest state found from eight collinear starts. The list's distances and energies, per magnetic atom, are from rougher runs with fewer k-points, on the structure relaxed from parallel spins. With the full k-points, and relaxed only where that promised a gain, the best other state lies 4.2 meV per magnetic atom higher. The atoms that count as magnetic here are 1/3 of the La and half of the Au.", "Its states at the Fermi level have no value with spin–orbit coupling, since the ground state and the further runs with it and without it don't all have the same net moment, which may or may not be the coupling's doing."]}}